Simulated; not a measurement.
{"formula": "CaGa2I6", "space_group": "R3", "property": "relaxed structure and formation energy", "method": {"name": "r²SCAN+rVV10", "program": "our DFT code", "known_error": "On layered crystals in our tests, it missed measured formation enthalpies by 0.08 eV per atom and volumes by 1.9% on average. Its competing phases and elements may have used any of our builds. Put on one zero, their energies agreed within 0.13 meV per atom in nine of ten, but about one magnetic run in fifty ended in another state."}, "notes": ["The values with spin–orbit coupling rest on a further run, with no atom moved. All the others leave it out. In our tests on six compounds, our DFT code and VASP differed by 0.01 eV per atom on average in the coupling's effect on the formation energy.", "The hull is built from a list of measured and predicted phases of these elements, in the same method. Most of those were relaxed by a learned potential and then loosely by DFT, which in a few left the potential's cell as it was.", "A label such as Ga1 counts that element's sites, in the structure's order.", "The formation energy is relative to fcc Ca, α-Ga and solid I₂.", "Our list of phases has no other structure of this formula, so none was compared.", "The gap of a halide in r²SCAN+rVV10 is typically 25 to 35% too narrow, by our tests."], "values": {"formation_energy_eV_per_atom": -0.966, "energy_above_hull_meV_per_atom": 0, "cohesive_energy_eV_per_atom": 2.85, "band_gap_eV": 2.79, "gap_is_direct": false, "least_direct_gap_eV": 2.91, "density_g_per_cm3": 4.37, "volume_Å3_per_atom": 39.71, "magnetic_order": "none", "formation_energy_with_spin_orbit_eV_per_atom": -0.95, "band_gap_with_spin_orbit_eV": 2.7, "least_direct_gap_with_spin_orbit_eV": 2.8, "dimensions_of_bonding": 2, "is_polar": true, "nearest_neighbours_Å": {"Ga–Ga": 2.38, "Ga–I": 2.61, "Ca–I": 3.17}, "neighbours": {"Ca": "6 I at 3.17 Å [CaI₆ octahedron, angles 82 to 98°]", "Ga1": "1 Ga at 2.38 Å and 3 I at 2.61 Å [GaI₃, with angles of 109°]", "Ga2": "1 Ga at 2.38 Å and 3 I at 2.61 Å [GaI₃, with angles of 109°]", "I1": "1 Ga at 2.61 Å and 1 Ca at 3.17 Å", "I2": "1 Ga at 2.61 Å and 1 Ca at 3.17 Å"}, "lowest_mixture_of_other_formulas": [{"formula": "GaI2", "space_group": "C2/m", "share_of_atoms": 0.667, "formation_energy_eV_per_atom": -0.499, "structure_is_by_analogy": true}, {"formula": "CaI2", "space_group": "P-3m1", "share_of_atoms": 0.333, "formation_energy_eV_per_atom": -1.849, "structure_is_from": "the Materials Project"}], "energy_above_that_mixture_meV_per_atom": -17}, "structure": {"cell": {"a": 7.349, "c": 22.925}, "sites": [["Ca", "3a", 0, 0, 0], ["Ga", "3a", 0, 0, 0.281], ["Ga", "3a", 0, 0, 0.3847], ["I", "9b", 0.004, 0.3395, 0.7565], ["I", "9b", 0.0053, 0.6647, 0.5764]], "relaxed_in": "r²SCAN+rVV10", "before_relaxation": {"source": "a calculated one from the Open Quantum Materials Database", "space_group": "R3", "cell": {"a": 7.658, "c": 25.341}, "sites": [["Ca", "3a", 0, 0, 0], ["Ga", "3a", 0, 0, 0.2855], ["Ga", "3a", 0, 0, 0.3808], ["I", "9b", 0.0062, 0.3682, 0.7505], ["I", "9b", 0.0067, 0.6377, 0.5826]]}}, "notes_on_the_results": {"notes": ["DFT reaches this structure both by itself and after a learned potential has taken the relaxation's first steps. No distortion of lower symmetry was looked for, except any that an order of spins or orbitals brings, so the crystal may be unstable against one.", "Through its 6 I, Ca shares corners with 6 Ga. Through its 3 I, each Ga shares corners with 3 Ca.", "The strongest bonds, judged by their lengths, form layers, and the shortest contact between those is I–I at 4.26 Å.", "The GaI₂ in the mixture lies 15 meV per atom below a measured form, which is in space group R3c (COD 1537330).", "No moments survive from a start with parallel spins.", "The band gap is indirect, from the zone-boundary point k = (0, 0.5, 1) to a point near k = (0.67, −0.33, 0.28). At their nearest, the two edges' k-points lie 0.29 Å⁻¹ apart. The least direct gap lies at a point near k = (0.24, 0.37, 0.95). Here k is in the reciprocal axes of the conventional cell."]}, "run_times": {"relaxation_and_ground_state": ["The learned potential PET-MAD, first guess at the structure, which DFT may not use (9 atoms): 26 s on 4 vCPUs (Intel Xeon).", "Our DFT code, r²SCAN+rVV10 single point, 3 runs (9 atoms, 25 k-points): from 10 s to 20 s (spin-polarised) on 4 vCPUs, summing to 48 s.", "Our DFT code, r²SCAN+rVV10 relaxation, 4 runs (9 atoms): from 7 s (25 k-points, 2 steps) to 42 s (100 k-points, 2 steps) on 4 vCPUs, summing to 82 s.", "Our DFT code, r²SCAN+rVV10 single point with band energies, 2 runs (9 atoms, 25 k-points): 14 s (bands at 52 k-points) and 16 s (bands at 67 k-points) on 16 vCPUs (AMD EPYC).", "Our DFT code, r²SCAN+rVV10 single point with band energies (9 atoms, 25 k-points, bands at 15 k-points): 17 s on 4 vCPUs (Intel Xeon 6975P-C).", "Our DFT code, r²SCAN+rVV10+SOC single point with band energies (9 atoms, 25 k-points, bands at 11 k-points): 12 s on 16 vCPUs (AMD EPYC).", "Together these used 23 vCPU-minutes."]}}